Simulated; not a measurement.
{"series": "Loss of L from RhCpL as a neutral molecule, in the gas", "what_changes": "the ligand L", "about": "These values are gathered from the members' own records, and the series may have further members that aren't given here. A pair of members is compared in the methods that have both. The methods disagree on it if two put it in opposite orders, each by more than any stated margin, and it's otherwise too close to tell if one is within that margin. Signs are counted likewise. A percentage is null where the mean size is within the margin. Agreement between methods doesn't show that they're right.", "quantities": [{"quantity": "the reaction's enthalpy at 298 K, in kJ/mol", "methods_and_checks": ["Single points, in Gaussian bases, on PBE0-D3(BJ) structures, with shared vibrational and spin–orbit terms. CCSD(T) is in a triple-zeta basis, with MP2's correction to quadruple zeta. A member may never have been made. The check that follows covers only the members that are marked as within it. On 25 measured binding enthalpies of neutral ligands (mostly CO on transition metals, and amines and ethers on group 13), ωB97M-V is off by a mean of 13 kJ/mol (12%), and misses the marks that were set beforehand."], "members": [{"member": "RhCp(cod) (L = cod, 1,5-cyclooctadiene)", "note": "ωB97M-V's reaction energy is 55 kJ/mol below CCSD(T)'s 396 (both electronic), so the main value is unsure.", "ωB97M-V": 332.6, "PBE0-D3(BJ)": 353.8, "r²SCAN-D4": 382.0, "ωB97M(2)": 398.8, "CCSD(T)": 387.7}, {"member": "RhCp(chd) (L = chd, 1,3-cyclohexadiene)", "note": "ωB97M-V's reaction energy is 52 kJ/mol below CCSD(T)'s 367 (both electronic), so the main value is unsure.", "ωB97M-V": 305.9, "PBE0-D3(BJ)": 326.5, "r²SCAN-D4": 349.3, "ωB97M(2)": 371.5, "CCSD(T)": 357.9}, {"member": "RhCp(C4H6) (L = C4H6, butadiene)", "note": "ωB97M-V's reaction energy is 47 kJ/mol below CCSD(T)'s 361 (both electronic), so the main value is unsure.", "ωB97M-V": 305.1, "PBE0-D3(BJ)": 325.1, "r²SCAN-D4": 346.4, "ωB97M(2)": 366.3, "CCSD(T)": 351.7}], "agreement": {"margin": 4.0, "all methods": {"on_each_member's_sign": {"agree": 3, "disagree": 0}, "on_each_pair's_order": {"agree": 2, "disagree": 0, "too_close_to_tell": 1}}, "PBE0-D3(BJ) against ωB97M-V": {"on_each_member's_sign": {"agree": 3, "disagree": 0}, "on_each_pair's_order": {"agree": 2, "disagree": 0, "too_close_to_tell": 1}, "mean_difference": 20.6, "mean_absolute_difference_as_percent_of_the_mean_size": 6.5, "mean_absolute_difference_in_changes_between_members_as_percent_of_their_mean_size": 4.4}, "r²SCAN-D4 against ωB97M-V": {"on_each_member's_sign": {"agree": 3, "disagree": 0}, "on_each_pair's_order": {"agree": 2, "disagree": 0, "too_close_to_tell": 1}, "mean_difference": 44.7, "mean_absolute_difference_as_percent_of_the_mean_size": 14.2, "mean_absolute_difference_in_changes_between_members_as_percent_of_their_mean_size": 29.5}, "ωB97M(2) against ωB97M-V": {"on_each_member's_sign": {"agree": 3, "disagree": 0}, "on_each_pair's_order": {"agree": 2, "disagree": 0, "too_close_to_tell": 1}, "mean_difference": 64.3, "mean_absolute_difference_as_percent_of_the_mean_size": 20.5, "mean_absolute_difference_in_changes_between_members_as_percent_of_their_mean_size": 18.2}, "CCSD(T) against ωB97M-V": {"on_each_member's_sign": {"agree": 3, "disagree": 0}, "on_each_pair's_order": {"agree": 2, "disagree": 0, "too_close_to_tell": 1}, "mean_difference": 51.2, "mean_absolute_difference_as_percent_of_the_mean_size": 16.3, "mean_absolute_difference_in_changes_between_members_as_percent_of_their_mean_size": 30.9}}}]}